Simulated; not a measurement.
{"property": "core-level binding energies and their shifts (XPS)", "surface": "hydroxylated monoclinic HfO₂(001), with 7.6 bridging OH per nm²", "species": "What this step leaves on the surface.", "step": "Later ligand exchange, on hydroxylated monoclinic HfO₂(001), with 7.6 bridging OH per nm²: first HfCl₄ binds at O–H and loses Cl as HCl; and in this step the grafted group loses Cl as HCl to another O–H", "equation": "O–H* + O–HfCl₃* → (O)₂HfCl₂* + HCl", "notation": "A star marks what is bound to the surface. The atoms before a grafted atom count the surface's hydrogens that its ligands have taken, and it may be bonded to more.", "molecules": ["HfCl₄, hafnium tetrachloride", "HCl, hydrogen chloride"], "structure_from": "r²SCAN+rVV10 in our DFT code relaxed it, after a search with a learned potential. In that functional the step's energy is +1.61 eV, where a negative one is downhill. That doesn't show that the step occurs, and the product may have lower forms.", "series": ["Core levels after a step on several surfaces: first HfCl₄ binds at X–H and loses Cl as HCl; and in this step the grafted group loses Cl as HCl to another X–H, changing the surface", "Core levels after a step on hydroxylated monoclinic HfO₂(001), with 7.6 bridging OH per nm²: first MCl₄ binds at O–H and loses Cl as HCl; and in this step the grafted group loses Cl as HCl to another O–H, changing the central atom M", "Core levels after a step on hydroxylated monoclinic HfO₂(001), with 7.6 bridging OH per nm²: first HfL₄ binds at O–H and loses L as HL; and in this step the grafted group loses L as HL to another O–H, changing the ligand L", "Core levels after a step on hydroxylated monoclinic HfO₂(001), with 7.6 bridging OH per nm²: HfCl₄ loses one Cl after another, the first as it arrives from the gas, changing the number of ligands already lost"], "slab": "The slab was cut from the bulk crystal, with 4 trilayers, of which the lowest is held. Water was split on it, at places that were sought with the learned potential PET-MAD and ranked in r²SCAN+rVV10. Its back has the same ending, which is held too. Here its cell has 72 O, 33 Hf, 14 H and 2 Cl in all, on 1.06 nm², which makes 0.95 of the added species per nm².", "definition": "A binding energy is the energy that takes one electron out of that atom's core shell, with the other electrons relaxed and the nuclei held, as in the main line of an X-ray photoelectron spectrum (XPS). It counts from the clean face's vacuum level, with the substrate's own lines held where they are on the clean face, as spectra are aligned in practice. A measured spectrum counts from the sample's Fermi level, and so lies several eV lower, so it's the distances between the lines here, the substrate's included, that compare with one. A shift is this line less the other, so that a positive one is a higher binding energy. Its initial-state part is the change in the depth of the shell's Kohn–Sham level without a hole, and its final-state part is the rest, which is negative where the hole is better screened. Satellites, multiplets and vibrations are left out.", "method": "Plane-wave PAW DFT in VASP 6.6.1, in r²SCAN, HSE06 and PBEsol, all on that one structure, with a cutoff of 450 eV, real-space projectors, Gaussian smearing of 0.05 eV, the Γ point, and the Coulomb kernel cut off across the vacuum. The PAW files are O, Hf_sv_GW, H and Cl_GW. Each energy is the difference of two self-consistent total energies, with and without the hole (ΔSCF). The hole is spherical and has no spin, and the rest of the core is frozen. The runs have no spin. The electron leaves the slab. Our own classical correction turns the thin slab, with a hole in every cell, into a thick solid with one hole. It treats the hole as a charge in a layered dielectric (after Komsa and Pasquarello, Phys. Rev. Lett. 110, 095505, 2013), whose permittivity is the slab's own answer to a field in r²SCAN. With a hole the bands' fillings are held, with few or no empty bands, so VASP's warnings of too few bands and of their order are expected. The energy is minimised until a step gains under 3 meV, or for at most 16 steps (twice, if those still gain over 30), in PBEsol from the ground state's orbitals, and then in each other functional from the last one's. That aims at the state which grows out of the ground state, though where the hole pulls an empty level down, electrons can drift into it. Charges are Bader's, from critic2, and count the hole's own. They're only a rough guide to a shift, since a hole makes its atom's basin swell, and the border between two atoms of one element moves easily. So a species' gain of Bader electrons overstates what the hole draws from the slab, most of all where its atom is bonded to the surface. A bond here is a distance within about 0.4 Å of the sum of two covalent radii.", "scale": "The calculation gives only differences, so each functional is made to match one measured line of each element, which no shift depends on: Hf 4f7/2 at 14.2 eV from the Fermi level in hafnium (as given by the X-Ray Data Booklet), with HSE06 made to match r²SCAN on HfCl4 gas instead; Cl 2p3/2 at 207.39 eV in HCl gas (as given by Beach, 1985); O 1s at 539.9 eV in H2O gas (as given by Ozaki et al., 2016). ", "known_errors": "Our lab check was on OH, water and small molecules on oxides, half of them on TiO₂. r²SCAN missed 14 measured shifts between two lines of one element in one sample by 0.30 eV on average, or 11% of their mean size (HSE06 by 0.31 eV and PBEsol by 0.29 eV), and by 1.1 at most, and had the right sign in 14 of the 14 of 0.2 eV or more. It missed 4 distances between lines of unlike elements by 0.34 eV on average, or 0.16% (HSE06 by 0.26 eV and PBEsol by 0.53 eV), and by 0.5 at most. That met our own marks. It had no case like this one, with such a species on this sort of substrate, so these values' errors may be larger. A transition metal's own line in a compound is less sure: r²SCAN missed 6 measured shifts of Ti, Cr, Fe and Co between gases by 0.45 eV on average, or 18% (HSE06 by 0.30 eV). The scale of Hf is set in a metallic crystal, and carries over to other materials less well. On such scales r²SCAN's binding energies of gases were off from measurements by -0.1 to +0.1 eV for Sn, -1.2 to -0.3 eV for Ti, -1.1 to -0.3 eV for Cr, +0.3 to +0.4 eV for Fe and +0.2 to +0.9 eV for Co (at most 0.3%), and no other element was tested. A distance between such a line and another element's has that error too, and shifts between like compounds should be surer. On the molecules by which we chose the PAW files, r²SCAN's shifts differed on average from those of all-electron PySCF, whose whole core relaxes, by 0.04 eV for Hf (2%; 3 molecules; 0.25 eV in the final-state part alone), 0.09 eV for Cl (3%; 7 molecules; 0.03 eV in the final-state part alone) and 0.03 eV for O (2%; 8 molecules; 0.05 eV in the final-state part alone). In tests on a few insulators and semiconductors, a line moved by 0.03 eV on average and 0.16 at most with the holes twice as far apart, at the same coverage (21 holes, in PBEsol); by 0.03 eV on average and 0.10 at most with a thicker slab (9 holes, in PBEsol); by 0.01 eV on average and 0.08 at most with a finer k-mesh (15 holes, in PBEsol); by 0.03 eV on average and 0.13 at most with a cutoff of 600 eV and exact projectors (9 holes, in r²SCAN). Between our thin slabs of one compound, the distance of the substrate's own lines from each other varies by up to about 0.4 eV (0.7 in SrTiO₃). No shift of a surface species from a free molecule was checked against measurements, and such a one also has the error of the face's vacuum level. The lines are for this coverage, and include the field of the species in the other cells. In three PBEsol tests outside metals, a quarter of the coverage moved a line by 0.14 to 0.37 eV, or 14 to 27% of the species' change to the vacuum level. A line also depends on its structure: bonds 0.02 Å shorter moved one molecule's Hf 4f by 0.22 eV.", "substrate": {"about": "Its own lines are of a hole on one atom near the clean slab's middle, which is only 5 Å under its outermost atoms, moved by their initial-state shifts to the mean of that element's atoms there.", "binding_energy_eV": {"Hf 4f7/2": {"r²SCAN": 21.39, "HSE06": 21.39, "PBEsol": 21.0}, "O 1s": {"r²SCAN": 535.3, "HSE06": 535.31, "PBEsol": 535.4}}, "standard_deviation_of_those_atoms'_levels_in_r²SCAN_eV": {"Hf": 0.03, "O": 0.16}, "electronic_permittivity_in_the_slab's_middle_in_r²SCAN": 4.3, "change_of_the_vacuum_level_from_the_clean_face's_in_r²SCAN_eV": 0.72}, "lines": [{"line": "Hf 4f7/2", "atom": "Hf1", "which_is": "Hf in Cl2Hf, bonded to 2 Cl, and to 3 O of the surface", "atoms_like_it_with_itself": 1, "bond_lengths_ang": {"Cl": [2.36, 2.5], "surface O": [1.97, 1.97, 2.01]}, "height_over_the_clean_face's_outermost_heavy_atom_ang": 0.9, "binding_energy_eV": {"r²SCAN": 21.64, "HSE06": 21.65, "PBEsol": 21.26}, "shifts": [{"from": "the substrate's own line", "eV": {"r²SCAN": 0.24, "HSE06": 0.26, "PBEsol": 0.25}, "initial-state_part_in_r²SCAN_eV": -0.02, "final-state_part_in_r²SCAN_eV": 0.26}, {"from": "free HfCl4's Hf bonded to 4 Cl", "eV": {"r²SCAN": -2.63, "HSE06": -2.62, "PBEsol": -2.63}, "initial-state_part_in_r²SCAN_eV": -1.58, "final-state_part_in_r²SCAN_eV": -1.05}], "in_r²SCAN": {"bader_charge_without_and_with_the_hole_e": [2.47, 2.57], "species'_gain_of_bader_electrons_with_the_hole": 0.55, "correction_for_the_hole's_images_already_included_eV": 3.3}}, {"line": "Cl 2p3/2", "atom": "Cl2", "which_is": "Cl in Cl2Hf, bonded to Hf, and to Hf of the surface", "atoms_like_it_with_itself": 1, "bond_lengths_ang": {"Hf": [2.5], "surface Hf": [2.77]}, "hydrogen_bonds": ["accepted from O, 2.54 Å from the H"], "height_over_the_clean_face's_outermost_heavy_atom_ang": 1.3, "binding_energy_eV": {"r²SCAN": 204.08, "HSE06": 204.13, "PBEsol": 204.06}, "shifts": [{"from": "free HfCl4's Cl bonded to Hf", "eV": {"r²SCAN": -2.05, "HSE06": -2.02, "PBEsol": -2.08}, "initial-state_part_in_r²SCAN_eV": -0.86, "final-state_part_in_r²SCAN_eV": -1.19}], "in_r²SCAN": {"bader_charge_without_and_with_the_hole_e": [-0.7, 0.04], "species'_gain_of_bader_electrons_with_the_hole": 0.24, "correction_for_the_hole's_images_already_included_eV": 3.32}}, {"line": "Cl 2p3/2", "atom": "Cl3", "which_is": "Cl in Cl2Hf, bonded to Hf", "atoms_like_it_with_itself": 1, "bond_lengths_ang": {"Hf": [2.36]}, "height_over_the_clean_face's_outermost_heavy_atom_ang": 3.1, "binding_energy_eV": {"r²SCAN": 203.72, "HSE06": 203.78, "PBEsol": 203.71}, "shifts": [{"from": "free HfCl4's Cl bonded to Hf", "eV": {"r²SCAN": -2.41, "HSE06": -2.37, "PBEsol": -2.43}, "initial-state_part_in_r²SCAN_eV": -1.48, "final-state_part_in_r²SCAN_eV": -0.93}], "in_r²SCAN": {"bader_charge_without_and_with_the_hole_e": [-0.66, 0.1], "species'_gain_of_bader_electrons_with_the_hole": 0.26, "correction_for_the_hole's_images_already_included_eV": 3.63}}, {"line": "Hf 4f7/2", "atom": "Hf4", "which_is": "surface Hf bonded to 6 O, and to Cl of the species", "atoms_like_it_with_itself": 1, "bond_lengths_ang": {"O": [2.07, 2.07, 2.12, 2.12, 2.12, 2.27], "species Cl": [2.77]}, "height_over_the_clean_face's_outermost_heavy_atom_ang": -1.1, "binding_energy_eV": {"r²SCAN": 21.85, "HSE06": 21.88, "PBEsol": 21.42}, "shifts": [{"from": "the substrate's own line", "eV": {"r²SCAN": 0.46, "HSE06": 0.49, "PBEsol": 0.42}, "initial-state_part_in_r²SCAN_eV": 0.32, "final-state_part_in_r²SCAN_eV": 0.14}], "in_r²SCAN": {"bader_charge_without_and_with_the_hole_e": [2.65, 2.78], "correction_for_the_hole's_images_already_included_eV": 3.03}}, {"line": "O 1s", "atom": "O5", "which_is": "surface O bonded to 2 Hf, and to Hf of the species", "atoms_like_it_with_itself": 3, "bond_lengths_ang": {"Hf": [2.12, 2.17], "species Hf": [2.01]}, "height_over_the_clean_face's_outermost_heavy_atom_ang": -0.5, "binding_energy_eV": {"r²SCAN": 535.56, "HSE06": 535.58, "PBEsol": 535.64}, "shifts": [{"from": "the substrate's own line", "eV": {"r²SCAN": 0.26, "HSE06": 0.27, "PBEsol": 0.23}, "initial-state_part_in_r²SCAN_eV": 0.14, "final-state_part_in_r²SCAN_eV": 0.12}], "in_r²SCAN": {"bader_charge_without_and_with_the_hole_e": [-1.3, -0.79], "range_of_the_like_atoms'_initial-state_shifts_from_this_one_eV": [-0.3, 0.21], "correction_for_the_hole's_images_already_included_eV": 3.12}}, {"line": "O 1s", "atom": "O6", "which_is": "surface O bonded to H and 2 Hf", "atoms_like_it_with_itself": 1, "bond_lengths_ang": {"H": [1.0], "Hf": [2.1, 2.12]}, "hydrogen_bonds": ["donated to O, 1.67 Å from the H"], "height_over_the_clean_face's_outermost_heavy_atom_ang": -0.3, "binding_energy_eV": {"r²SCAN": 536.21, "HSE06": 536.23, "PBEsol": 536.22}, "shifts": [{"from": "the substrate's own line", "eV": {"r²SCAN": 0.91, "HSE06": 0.92, "PBEsol": 0.81}, "initial-state_part_in_r²SCAN_eV": 0.12, "final-state_part_in_r²SCAN_eV": 0.79}], "in_r²SCAN": {"bader_charge_without_and_with_the_hole_e": [-1.3, -0.8], "correction_for_the_hole's_images_already_included_eV": 3.07}}, {"line": "O 1s", "atom": "O7", "which_is": "surface O bonded to 2 Hf", "atoms_like_it_with_itself": 1, "bond_lengths_ang": {"Hf": [1.95, 2.04]}, "hydrogen_bonds": ["accepted from O, 1.67 Å from the H"], "height_over_the_clean_face's_outermost_heavy_atom_ang": -0.9, "binding_energy_eV": {"r²SCAN": 534.61, "HSE06": 534.57, "PBEsol": 534.74}, "shifts": [{"from": "the substrate's own line", "eV": {"r²SCAN": -0.7, "HSE06": -0.74, "PBEsol": -0.66}, "initial-state_part_in_r²SCAN_eV": -0.79, "final-state_part_in_r²SCAN_eV": 0.09}], "in_r²SCAN": {"bader_charge_without_and_with_the_hole_e": [-1.26, -0.76], "correction_for_the_hole's_images_already_included_eV": 3.03}}], "agreement_of_the_functionals": {"shifts_whose_sign_they_agree_on": 8, "shifts_whose_sign_they_disagree_on": 0, "their_mean_span": "0.06 eV, or 5% of the shifts' mean size"}, "clean_face's_top_atoms'_binding_energies_in_r²SCAN_eV": ["O bonded to H and 2 Hf, 0.0 Å deep: 536.45", "Hf bonded to 6 O, 1.2 Å deep: 21.38", "Hf bonded to 7 O, 1.5 Å deep: 21.54", "O bonded to 2 Hf, 0.3 Å deep: 534.67", "O bonded to 3 Hf, 1.7 Å deep: 535.20", "O bonded to 4 Hf, 2.8 Å deep: 535.68", "O bonded to H and 2 Hf, 0.7 Å deep: 536.60"], "structure": {"about": "In Å, with z along the outward normal. The atoms with lines are numbered, and the rest of the species and the slab's nearest atoms follow.", "cell_ang": [[10.179, 0.0, 0.0], [0.0, 10.368, 0.0], [0.0, 0.0, 25.0]], "atoms": ["Hf1 0.00 0.00 0.00", "Cl2 -2.04 1.36 0.49", "Cl3 0.48 -0.56 2.24", "Hf4 -2.87 0.30 -1.93", "O5 -1.17 -0.86 -1.39", "O6 -4.54 1.32 -1.12", "O7 4.04 -0.67 -1.74", "H -5.21 0.57 -1.12", "Hf 2.35 0.20 -2.13", "O 0.94 1.41 -1.00", "O 1.31 -1.15 -0.92", "Hf 5.19 -2.27 -2.30", "O -3.43 -1.10 -3.35", "O -1.57 1.78 -2.60", "Hf -5.02 2.92 -2.39", "O -3.80 -1.22 -0.79", "Hf 0.14 -2.31 -2.33", "O -3.91 1.41 -3.61", "H -3.39 3.40 -0.19", "H -3.30 -1.86 -0.28", "O -3.66 3.81 -1.01", "O -6.78 1.94 -2.61", "O -5.70 -1.63 -4.30", "O -1.61 -3.36 -2.64", "O 3.46 -3.35 -2.64", "O -0.69 -1.52 -4.20", "O 1.68 -1.16 -3.47", "Hf -2.35 2.49 -4.57", "Hf -4.56 -0.12 -5.00", "O 0.81 -3.80 -1.17"]}, "run_times": ["the ground state of a slab in VASP, in PBEsol and then r²SCAN and then HSE06, with its answer to a field (121 atoms): 2,610 s on 16 vCPUs (AMD EPYC).", "a core hole of a slab in VASP, in PBEsol and then r²SCAN and then HSE06, 7 runs (121 atoms): 1,206 to 2,098 s each on 16 vCPUs (AMD EPYC, Intel Xeon)."]}